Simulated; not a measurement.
{"formula": "NiCu5Au6", "space_group": "Immm", "property": "electric field gradients and quadrupole couplings", "method": {"name": "r²SCAN", "program": "our DFT code", "known_error": "These runs use's own PAW data, which differ from the ground state's."}, "notes": ["The gradients are for atoms at rest. Vzz is the tensor's principal value of largest size. A coupling is the size of eQVzz/h, for the isotope's tabulated quadrupole moment Q (Stone, IAEA, INDC(NDS)-0833, 2021). A site's number counts its element's sites in the structure's order.", "Spin–orbit coupling is left out, which can move the gradients at and beside Au. In our tests it moved some heavy elements' by next to nothing, and Bi's in Bi₂Se₃ by over half."], "caution": "Some of these results are doubtful; see the notes after them.", "structure": {"cell": {"a": 4.042, "b": 7.09, "c": 12.073}, "sites": [["Ni", "2a", 0, 0, 0], ["Cu", "2d", 0.5, 0, 0.5], ["Cu", "4i", 0, 0, 0.3344], ["Cu", "4j", 0.5, 0, 0.166], ["Au", "4h", 0, 0.2527, 0.5], ["Au", "8l", 0, 0.2487, 0.1662]], "relaxed_in": "r²SCAN", "starting_structure": "a calculated one from the Alexandria database"}, "values": {"sites": {"Ni": {"Vzz_1e21_V_per_m2": -0.96, "asymmetry": 0.54, "isotope": "61Ni", "quadrupole_coupling_size_MHz": 3.75, "highest_NQR_line_MHz": 1.96}, "Cu1": {"Vzz_1e21_V_per_m2": -0.93, "asymmetry": 0.1, "isotope": "63Cu", "quadrupole_coupling_size_MHz": 4.93, "highest_NQR_line_MHz": 2.47}, "Cu2": {"Vzz_1e21_V_per_m2": -0.75, "asymmetry": 0.13, "isotope": "63Cu", "quadrupole_coupling_size_MHz": 3.97, "highest_NQR_line_MHz": 1.99}, "Cu3": {"Vzz_1e21_V_per_m2": -0.35, "asymmetry": 0.27, "isotope": "63Cu", "quadrupole_coupling_size_MHz": 1.86, "highest_NQR_line_MHz": 0.941}, "Au1": {"Vzz_1e21_V_per_m2": -4.72, "asymmetry": 0.87, "Vzz_axis": "along a", "isotope": "197Au", "quadrupole_coupling_size_MHz": 62.5, "highest_NQR_line_MHz": 34.9}, "Au2": {"Vzz_1e21_V_per_m2": 5.88, "asymmetry": 0.34, "Vzz_axis": "at 57° to its shortest bond (to Ni)", "isotope": "197Au", "quadrupole_coupling_size_MHz": 77.7, "highest_NQR_line_MHz": 39.6}}}, "ground_state": {"method": "r²SCAN", "program": "our DFT code", "energy_above_hull_meV_per_atom": 23, "magnetic_order": "none"}, "notes_on_the_results": {"notes": ["By Löwdin's projections in our DFT code, Au1's d orbitals hold 9.74 electrons, and dxy + dx²−y² − (dxz + dyz)/2 − dz² is +0.01, with z along the axis of Vzz; Au2's d orbitals hold 9.75 electrons, and dxy + dx²−y² − (dxz + dyz)/2 − dz² is −0.01, with z along the axis of Vzz. These counts move charge from anions to cations, so they compare only between sites with like neighbours, and to about 0.03 electron. A positive imbalance makes Vzz more positive, but uneven p orbitals, which aren't counted, often outweigh it.", "The gradient at Au1 and Au2 is less sure than the known error says. Those of linear gold(I) were 11 to 38% too small, and those of square-planar gold(III) up to 1.9 mm/s off, most of all where the measured one is near zero.", "The gradient at Ni is less sure than the known error says. In our repeats of gradients over 0.3 × 10²¹ V/m² that passed our other checks, our DFT code's and VASP's sizes differed by over a quarter at 17 of 48 sites of Ni, against 4% of the sites of most other elements.", "At Ni, Cu1, Cu2 and Cu3, a coarser mesh of k-points may change the gradient by up to a quarter, or by 0.04 × 10²¹ V/m² where it is small.", "Where the asymmetry is near 1, Vzz's sign and axis say little."]}, "run_times": {"this_property": ["Our DFT code, r²SCAN single point with electric field gradients (12 atoms, 1,080 k-points): 88 s on 4 vCPUs (Intel Xeon).", "Our DFT code, r²SCAN single point with electric field gradients on a coarser k-mesh as a check (12 atoms, 480 k-points): 67 s on 4 vCPUs (Intel Xeon).", "Our DFT code, r²SCAN single point (12 atoms, 480 k-points): 95 s on 4 vCPUs (Intel Xeon).", "Together these used 17 vCPU-minutes."]}}